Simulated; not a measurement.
{"formula": "C14H16N2O", "space_group": "P-1", "property": "relaxed structure and formation energy", "method": {"name": "r²SCAN+rVV10", "program": "dft", "known_error": "On molecular and organic crystals with hydrogen in our tests, none with a Hubbard U, it put 14 formation energies 0.1 eV per atom below their measured enthalpies, and made volumes 5% too small, on average. Its competing phases and elements may have used any of our builds. Put on one zero, their energies agreed within 0.13 meV per atom in nine of ten, but about one magnetic run in fifty ended in another state."}, "notes": ["The hull is built from a list of measured and predicted phases of these elements, in the same method. Most of those were relaxed by a learned potential and then loosely by DFT, which in a few left the potential's cell as it was.", "The formation energy leaves out zero-point energy, which matters with so much hydrogen, and in our tests those of compounds rich in N–H bonds lay 0.06 to 0.19 eV per atom below their measured enthalpies.", "The cohesive energy is relative to free atoms, and not to free molecules.", "An organic compound can lie far above the hull and still keep, since its bonds change only over high barriers.", "The groups are judged by their atoms' distances, and leave out bonds to metals.", "A label such as C1 counts that element's sites, in the structure's order.", "The formation energy is relative to graphite, H₂ molecules, O₂ molecules and N₂ molecules.", "Our list of phases has no other structure of this formula, so none was compared.", "In a crystal of molecules, the gap in r²SCAN+rVV10 was typically 35 to 45% narrower than by G₀W₀ in our tests."], "values": {"formation_energy_eV_per_atom": -0.114, "energy_above_hull_meV_per_atom": 152, "cohesive_energy_eV_per_atom": 4.89, "band_gap_eV": 2.54, "gap_is_direct": true, "least_direct_gap_eV": 2.54, "density_g_per_cm3": 1.34, "volume_Å3_per_atom": 8.59, "magnetic_order": "none", "covalent_groups_of_non_metals_per_formula_unit": {"C14H16N2O": 1}, "dimensions_of_bonding": 0, "is_polar": false, "nearest_neighbours_Å": {"H–N": 1.03, "C–H": 1.08, "C–O": 1.24, "C–N": 1.34, "C–C": 1.36}, "neighbours": {"C1, C2 and C5": "3 C at 1.36 to 1.50 Å", "C3": "2 H at 1.09 Å (106° apart) and 2 C at 1.49 and 1.53 Å (C–C–C 113°)", "C4 and C6": "2 C at 1.36 to 1.48 Å and 1 N at 1.35 to 1.40 Å", "C7, C9 and C10": "3 H at 1.09 to 1.10 Å and 1 C at 1.49 to 1.53 Å", "C8": "1 H at 1.09 Å, 1 N at 1.34 Å and 1 C at 1.39 Å (N–C–C 124°)", "C11": "1 O at 1.24 Å, 1 N at 1.37 Å and 1 C at 1.47 Å", "C12, C13 and C14": "1 H at 1.08 Å and 2 C at 1.39 to 1.40 Å (C–C–C 118 to 119°)", "H1, H2, H3, H4, H5, H6, H7, H8, H9, H10, H11, H12, H14, H15 and H16": "1 C at 1.08 to 1.10 Å", "H13": "1 N at 1.03 Å, facing 1 O at 1.81 Å (N–H···O 175°)", "O": "1 C at 1.24 Å", "N1": "2 C at 1.34 and 1.35 Å (118° apart)", "N2": "1 H at 1.03 Å and 2 C at 1.37 and 1.40 Å (C–N–C 111°)"}, "lowest_mixture_of_other_formulas": [{"formula": "C", "share_of_atoms": 0.364}, {"formula": "CH4", "space_group": "I-43m", "share_of_atoms": 0.303, "formation_energy_eV_per_atom": -0.258, "structure_is_from": "the Materials Project"}, {"formula": "NH3·H2O", "space_group": "Pbca", "share_of_atoms": 0.212, "formation_energy_eV_per_atom": -0.675}, {"formula": "NH3", "space_group": "P2_13", "share_of_atoms": 0.121, "formation_energy_eV_per_atom": -0.365, "structure_is_from": "the Materials Project"}], "energy_above_that_mixture_meV_per_atom": 152}, "structure": {"cell": {"a": 5.822, "b": 9.097, "c": 11.57, "alpha": 110.54, "beta": 87.64, "gamma": 98.66}, "sites": [["C", "2i", 0.0164, 0.1313, 0.2401], ["C", "2i", 0.0362, 0.1713, 0.8587], ["C", "2i", 0.054, 0.5821, 0.7187], ["C", "2i", 0.0914, 0.0254, 0.8416], ["C", "2i", 0.096, 0.7577, 0.778], ["C", "2i", 0.1197, 0.806, 0.2292], ["C", "2i", 0.1292, 0.3159, 0.9646], ["C", "2i", 0.2083, 0.849, 0.4313], ["C", "2i", 0.2276, 0.1659, 0.3186], ["C", "2i", 0.2165, 0.5201, 0.6106], ["C", "2i", 0.2764, 0.8399, 0.8729], ["C", "2i", 0.3142, 0.7289, 0.188], ["C", "2i", 0.4074, 0.7777, 0.3987], ["C", "2i", 0.46, 0.7155, 0.2744], ["H", "2i", -0.016, 0.371, 0.0158], ["H", "2i", 0.0789, 0.5282, 0.7874], ["H", "2i", 0.1265, 0.4573, 0.3131], ["H", "2i", 0.1627, 0.9012, 0.5277], ["H", "2i", 0.186, 0.1494, 0.4064], ["H", "2i", 0.1717, 0.3919, 0.5663], ["H", "2i", 0.2042, 0.5756, 0.5418], ["H", "2i", 0.2312, 0.4056, 0.9327], ["H", "2i", 0.2358, 0.2916, 0.029], ["H", "2i", 0.3087, 0.2879, 0.3372], ["H", "2i", 0.3547, 0.0875, 0.2738], ["H", "2i", 0.3535, 0.6869, 0.0904], ["H", "2i", 0.3768, 0.0837, 0.9719], ["H", "2i", 0.3966, 0.5451, 0.6428], ["H", "2i", 0.3858, 0.3408, 0.7537], ["H", "2i", 0.5182, 0.7714, 0.4692], ["O", "2i", 0.4149, 0.7793, 0.9148], ["N", "2i", 0.0649, 0.862, 0.3494], ["N", "2i", 0.2623, 0.9982, 0.9097]], "relaxed_in": "r²SCAN+rVV10", "before_relaxation": {"source": "a measured one from the Crystallography Open Database", "space_group": "P-1", "cell": {"a": 6.187, "b": 9.146, "c": 11.723, "alpha": 109.95, "beta": 90, "gamma": 99.28}, "sites": [["C", "2i", 0.013, 0.138, 0.2374], ["C", "2i", 0.0433, 0.1645, 0.856], ["C", "2i", 0.0623, 0.5793, 0.7241], ["C", "2i", 0.0912, 0.0212, 0.8433], ["C", "2i", 0.0965, 0.7554, 0.7822], ["C", "2i", 0.1126, 0.816, 0.2323], ["C", "2i", 0.1463, 0.313, 0.9564], ["C", "2i", 0.1975, 0.8456, 0.4303], ["C", "2i", 0.2164, 0.1763, 0.3184], ["C", "2i", 0.2217, 0.5248, 0.6264], ["C", "2i", 0.2733, 0.8411, 0.8776], ["C", "2i", 0.3038, 0.7555, 0.1955], ["C", "2i", 0.3928, 0.7917, 0.4019], ["C", "2i", 0.4461, 0.7449, 0.2821], ["H", "2i", 0.0333, 0.363, 0.0022], ["H", "2i", 0.0796, 0.5332, 0.7861], ["H", "2i", 0.0865, 0.4585, 0.3116], ["H", "2i", 0.161, 0.8752, 0.511], ["H", "2i", 0.1815, 0.1513, 0.3901], ["H", "2i", 0.1931, 0.4117, 0.5916], ["H", "2i", 0.2037, 0.5688, 0.5641], ["H", "2i", 0.2306, 0.3836, 0.9219], ["H", "2i", 0.2406, 0.2871, 0.009], ["H", "2i", 0.2753, 0.2867, 0.341], ["H", "2i", 0.323, 0.1153, 0.276], ["H", "2i", 0.3352, 0.7229, 0.1139], ["H", "2i", 0.359, 0.073, 0.9668], ["H", "2i", 0.3692, 0.5595, 0.6617], ["H", "2i", 0.4239, 0.2933, 0.7401], ["H", "2i", 0.4865, 0.7869, 0.4621], ["O", "2i", 0.4086, 0.7837, 0.9193], ["N", "2i", 0.0568, 0.8581, 0.3487], ["N", "2i", 0.2582, 0.9968, 0.9127]]}}, "measured": ["Measured at 173 K: a = 6.187 Å, b = 9.146 Å, c = 11.723 Å, α = 109.95°, β = 90.00° and γ = 99.28° (The Journal of organic chemistry, 2016; COD 4036911). The relaxed volume is 7.7% smaller. In the measured cell, the relaxed fractional coordinates put every atom but H within 0.29 Å of its measured place, and every H within 0.51 Å. A measured place of H is often rough, above all where it was found with X-rays, which hardly see H and put it too near the atom that it is bonded to."], "notes_on_the_results": {"notes": ["DFT reaches this structure both by itself and after a learned potential has taken the relaxation's first steps. No distortion of lower symmetry was looked for, except any that an order of spins or orbitals brings, so the crystal may be unstable against one.", "Its volume ends 8% smaller than in the measured structure from which it began. The calculation leaves out thermal and zero-point expansion.", "The strongest bonds, judged by their lengths, form separate C₁₄H₁₆ON₂ groups, and the shortest contact between those is H–O at 1.81 Å. Between atoms other than H it is O–N at 2.83 Å.", "No moments survive from a start with parallel spins.", "The band gap is direct, at the zone-boundary point k = (0.5, −0.5, 0). Here k is in the reciprocal axes of the conventional cell."]}, "run_times": {"relaxation_and_ground_state": ["The learned potential PET-MAD, first guess at the structure, which DFT may not use (66 atoms): 40 s on 4 vCPUs (AMD EPYC).", "r²SCAN+rVV10 single point, 2 runs (66 atoms, spin-polarised): 13 s (18 k-points) and 15 s (24 k-points) on 16 vCPUs (AMD EPYC).", "r²SCAN+rVV10 relaxation, 5 runs (66 atoms): from 9 s (12 k-points, 2 steps) to 37 s (18 k-points, 14 steps) on 16 vCPUs (AMD EPYC), summing to 1.9 min.", "r²SCAN+rVV10 single point with band energies, 2 runs (66 atoms, 24 k-points): 12 s (bands at 8 k-points) and 23 s (bands at 80 k-points) on 16 vCPUs (AMD EPYC).", "Together these used 50 vCPU-minutes."]}}